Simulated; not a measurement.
{"formula": "Cs3Rb4NaBr8", "space_group": "R-3m", "property": "relaxed structure and formation energy", "method": {"name": "r²SCAN+rVV10", "program": "dft"}, "notes": ["A learned potential took the relaxation's first steps, and DFT finished it. No distortion of lower symmetry was looked for, except any that an order of spins or orbitals brings, so the crystal may be unstable against one.", "The hull is built from a list of measured and predicted phases of these elements, in the same method. Most of those were relaxed by a learned potential and then loosely by DFT, which in a few left the potential's cell as it was.", "A label such as Rb1 counts that element's sites, in the structure's order.", "The formation energy is relative to bcc Cs, bcc Rb, bcc Na and solid Br₂.", "Our list of phases has no other structure of this formula, so none was compared.", "The gap of a halide in r²SCAN+rVV10 is typically 25 to 35% too narrow, by our tests."], "caution": "Some of these results are doubtful; see the notes after them.", "structure": {"cell": {"a": 9.777, "c": 23.901}, "sites": [["Cs", "9d", 0.5, 0, 0.5], ["Rb", "3a", 0, 0, 0], ["Rb", "9e", 0.5, 0, 0], ["Na", "3b", 0, 0, 0.5], ["Br", "6c", 0, 0, 0.2558], ["Br", "18h", 0.1547, 0.8453, 0.5825]], "relaxed_in": "r²SCAN+rVV10", "before_relaxation": {"source": "a calculated one from the Alexandria database", "space_group": "C2/m", "cell": {"a": 17.33, "b": 9.984, "c": 9.965, "beta": 125.08}, "sites": [["Cs", "2a", 0, 0, 0], ["Cs", "4e", 0.25, 0.25, 0], ["Rb", "2c", 0, 0, 0.5], ["Rb", "2d", 0, 0.5, 0.5], ["Rb", "4f", 0.25, 0.25, 0.5], ["Na", "2b", 0, 0.5, 0], ["Br", "4i", 0.2521, 0, 0.743], ["Br", "4i", 0.2552, 0, 0.2656], ["Br", "8j", 0.0044, 0.2712, 0.2419]]}}, "values": {"formation_energy_eV_per_atom": -1.937, "energy_above_hull_meV_per_atom": 53, "cohesive_energy_eV_per_atom": 3.1, "band_gap_eV": 4.64, "density_g_per_cm3": 3.53, "volume_Å3_per_atom": 41.22, "magnetic_order": "none", "dimensions_of_bonding": 3, "is_polar": false, "nearest_neighbours_Å": {"Na–Br": 3.28, "Rb–Br": 3.38, "Cs–Br": 3.53}, "neighbours": {"Cs": "6 Br (4 at 3.53 and 2 at 3.54 Å) [CsBr₆ octahedron, angles 84 to 96°]", "Rb1": "6 Br at 3.63 Å [RbBr₆ octahedron]", "Rb2": "6 Br (2 at 3.38 and 4 at 3.39 Å) [RbBr₆ octahedron, angles 84 to 96°]", "Na": "6 Br at 3.28 Å [NaBr₆ octahedron]", "Br1": "3 Rb at 3.38 Å and 3 Cs at 3.54 Å", "Br2": "1 Na at 3.28 Å, 3 Rb (2 at 3.39 and 1 at 3.63 Å) and 2 Cs at 3.53 Å"}, "lowest_mixture_of_other_formulas": [{"formula": "RbBr", "space_group": "Pm-3m", "share_of_atoms": 0.5, "formation_energy_eV_per_atom": -1.985, "structure_is_from": "the Materials Project"}, {"formula": "CsBr", "space_group": "Pm-3m", "share_of_atoms": 0.375, "formation_energy_eV_per_atom": -2.06, "structure_is_from": "the Materials Project"}, {"formula": "NaBr", "space_group": "Fm-3m", "share_of_atoms": 0.125, "formation_energy_eV_per_atom": -1.8, "structure_is_from": "the Materials Project"}], "energy_above_that_mixture_meV_per_atom": 53}, "notes_on_the_results": {"notes": ["The crystal's relaxation began in space group C2/m with 16 atoms in the primitive cell, and ended within 0.03 Å of the higher symmetry of space group R-3m.", "The RbBr in the mixture lies 3 meV per atom below its usual form, which is in space group Fm-3m (COD 9009737).", "No moments survive from a start with parallel spins.", "Whether the band gap is direct is left open, since the calculated cell is nearly 4 copies of a smaller one, whose bands it folds together."], "on_the_method": {"known_error": "On compounds with a large volume per atom in our tests, it missed measured formation enthalpies by 0.06 eV per atom and volumes by 1.7% on average. Its competing phases and elements may have used any of our builds. Put on one zero, their energies agreed within 0.13 meV per atom in nine of ten, but about one magnetic run in fifty ended in another state."}}, "run_times": {"relaxation_and_ground_state": ["The learned potential PET-MAD, first guess at the structure, which DFT may not use (16 atoms): 10 s on 4 vCPUs (Intel Xeon).", "r²SCAN+rVV10 single point (16 atoms, 16 k-points, spin-polarised): 5 s on 16 vCPUs (AMD EPYC).", "r²SCAN+rVV10 relaxation, 2 runs (16 atoms): 12 s (4×4×4 k-mesh, 2 steps) and 21 s (16 k-points, 6 steps) on 16 vCPUs (Intel Xeon).", "r²SCAN+rVV10 single point with band energies, 2 runs (16 atoms, 16 k-points): 8 s (bands at 13 k-points) and 19 s (bands at 50 k-points) on 16 vCPUs (Intel Xeon).", "Together these used 18 vCPU-minutes."]}}